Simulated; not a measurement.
{"material": "amorphous Si₂₉As₂₇Ge₉Se₃₅", "nominal_atomic_percent": {"As": 27.0, "Ge": 9.0, "Se": 35.0, "Si": 29.0}, "how_its_cells_were_made": "A learned potential (a NEP) cooled 6 melts of about 100 atoms (starting temperature 1200 K) at 0.7 K/ps, under 0.3 GPa, and another, PET-MAD, annealed them. VASP, in r²SCAN+rVV10 without spin, then relaxed each glass's atoms and volume at 0 K. The melts were cooled under a load, which was chosen to bring six trial glasses near their measured densities. So fast a quench leaves more disorder than a real glass has, and the composition may really crystallise or unmix.", "cell": "Number 2 of 6. One cell's values scatter about the glass's.", "atoms_in_the_cell": {"As": 28, "Ge": 9, "Se": 36, "Si": 30}, "structure": {"method": "A learned potential's quench, last relaxed in r²SCAN+rVV10 by our DFT code.", "cubic_cell_side_angstrom": 13.956, "positions_angstrom": {"As": [[9.17, 1.01, 12.12], [11.65, 12.05, 13.42], [7.82, 7.11, 6.42], [2.34, 7.4, 4.69], [3.52, 8.52, 2.82], [8.38, 7.23, 9.85], [2.35, 9.07, 13.32], [13.91, 7.09, 8.14], [2.67, 0.51, 5.41], [5.68, 11.92, 3.57], [10.87, 4.09, 10.78], [0.01, 11.88, 12.78], [4.47, 3.24, 8.03], [12.38, 8.17, 13.61], [6.55, 5.61, 9.26], [13.44, 7.22, 11.59], [2.77, 4.89, 1.58], [9.23, 5.68, 11.74], [3.06, 7.83, 9.32], [6.87, 8.8, 10.95], [5.7, 3.29, 5.93], [11.35, 10.16, 10.24], [3.61, 11.36, 10.21], [11.24, 7.06, 8.03], [4.09, 6.77, 6.34], [2.35, 4.96, 4.01], [8.56, 12.73, 11.2], [0.69, 6.2, 1.22]], "Ge": [[9.34, 7.07, 4.52], [2.47, 1.97, 7.41], [12.72, 13.92, 8.05], [2.08, 9.51, 10.89], [13.76, 10.57, 10.65], [7.75, 4.68, 6.97], [5.6, 9.34, 3.86], [7.54, 1.02, 0.09], [5.24, 0.73, 4.96]], "Se": [[0.5, 3.81, 10.46], [4.71, 1.04, 1.59], [8.89, 12.94, 1.07], [5.98, 5.41, 2.98], [2.73, 5.3, 12.23], [5.5, 7.61, 0.06], [12.71, 5.49, 4.54], [5.59, 13.34, 7.29], [8.89, 9.5, 13.33], [2.99, 10.57, 6.28], [5.45, 1.02, 10.91], [10.82, 3.01, 7.11], [12.19, 12.41, 4.18], [8.53, 2.6, 1.65], [6.13, 9.82, 7.77], [1.63, 1.46, 13.19], [5.74, 11.62, 13.48], [11.23, 4.88, 1.06], [8.75, 13.72, 4.64], [7.92, 1.6, 8.49], [0.95, 1.55, 2.63], [9.01, 4.58, 4.37], [2.67, 12.27, 1.19], [5.86, 4.16, 12.84], [0.43, 10.04, 2.34], [12.1, 0.25, 10.42], [9.35, 10.18, 5.7], [10.52, 12.83, 7.7], [11.73, 2.17, 3.73], [11.91, 1.27, 0.3], [0.75, 3.47, 6.73], [7.63, 8.45, 2.74], [10.84, 9.45, 2.27], [0.17, 11.67, 8.49], [13.05, 9.29, 5.64], [1.92, 0.91, 9.53]], "Si": [[7.56, 2.02, 10.74], [2.47, 0.61, 1.19], [3.92, 9.87, 8.35], [10.95, 12.38, 11.16], [9.01, 10.13, 3.45], [2.19, 12.71, 8.91], [8.05, 11.64, 13.27], [13.95, 2.25, 0.65], [4.83, 6.16, 12.4], [5.67, 1.3, 8.68], [7.99, 12.22, 3.11], [4.4, 6.6, 1.81], [4.91, 12.66, 1.43], [5.88, 8.31, 6.07], [5.23, 7.3, 10.41], [7.37, 4.34, 11.13], [3.31, 12.76, 6.88], [4.6, 5.05, 4.77], [1.38, 6.94, 13.02], [12.64, 7.08, 6.15], [13.33, 4.49, 0.18], [12.5, 10.2, 3.61], [0.17, 9.81, 0.02], [11.06, 9.9, 12.62], [12.9, 4.9, 11.78], [10.33, 12.28, 5.54], [10.78, 2.73, 1.67], [11.06, 3.93, 5.01], [11.5, 4.73, 8.52], [13.82, 4.7, 8.46]]}}, "density": {"method": "The volume that VASP's r²SCAN+rVV10 gave after the learned potential's quench.", "known_error": "It was about 4% under the measured density in 32 chalcogenide glasses and films.", "g_per_cm3": 3.93}, "thermal_conductivity": {"method": "Calculated by the harmonic theory of Allen and Feldman, in r²SCAN+rVV10 without spin, by our plane-wave PAW DFT code. That relaxed the cell's atoms again at its volume, to 0.003 eV/Å, and found its force constants by perturbation theory, at 300 eV and Γ. They were interpolated to 4×4×4 wavevectors, with the long-ranged forces of the Born charges. A mode's diffusivity sums its couplings to the others by the heat flux, and we gave that sum's delta function a Gaussian's standard deviation of 0.52 meV, which is four spacings of the lower half of the modes. The modes have Bose–Einstein statistics, and the structure is frozen at every temperature. Anharmonicity, the long free paths of sound waves, any electrons' heat and a film's interfaces are left out.", "known_error": "It usually reads low, and it failed its check on changes. For about 35 chalcogenide glasses and films at room temperature, it gave a median of about 0.75 of the measured value, and 0.6 to 1.15 for eight in ten. Most bulk selenides read about 0.7, as did Ge₂Sb₂Te₅, the best-measured film, while one laboratory's films and two Te-rich glasses mostly read high. It followed the changes among bulk Ge–Ga–Se glasses, but among like tellurides it did worse than assuming none. Other temperatures are unchecked, and many such glasses soften or crystallise below 600 K.", "at_300_k_w_per_m_k": 0.197, "along_x_y_and_z_at_300_k_w_per_m_k": [0.218, 0.177, 0.194], "by_temperature_w_per_m_k": {"100 K": 0.165, "150 K": 0.181, "200 K": 0.189, "250 K": 0.194, "300 K": 0.197, "400 K": 0.2, "500 K": 0.201, "600 K": 0.202}}, "dielectric_response": {"method": "Perturbation theory in r²SCAN+rVV10 by our DFT code, on one shifted k-point, with the ions' part from the harmonic modes at Γ. One soft mode can dominate that part in a cell.", "known_error": "These weren't checked against measurements, and defect levels in a quenched cell's gap can inflate them. In 99 chalcogenide cells the electronic constant was a median 6% above that of a method in VASP, and the static one 9%. In this cell, the program warned that the k-points may be too few for this response.", "electronic_dielectric_constant": 9.07, "static_dielectric_constant": 12.0, "mean_born_charges_e": {"As": -0.7, "Ge": 1.73, "Se": -1.44, "Si": 1.86}}, "run_times": ["r²SCAN+rVV10 relaxation, perturbation theory with a field and Allen–Feldman sums in our DFT code (103 atoms): 796 s on 16 vCPUs (AMD EPYC)."]}